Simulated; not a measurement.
{"formula": "K3IrO4", "space_group": "I4/mmm", "property": "orbital make-up of the electronic states", "method": {"name": "r²SCAN, with Löwdin's projections of the states", "program": "our DFT code", "known_error": "In our tests on 61 crystals, our DFT code and VASP agreed within 0.05 eV on a centre and 1 point on a share nine times in ten, but another choice of orbitals often changes a share by 10 to 60% of itself, and typically moves a centre by 0.1 eV, or by 0.3 for an early metal's d and 0.7 for a metal's p."}, "notes": ["Our DFT code projects the states on free atoms' orbitals, made orthogonal by Löwdin's method, and our own script averages over energy, so counts and shares are approximate.", "A shell's centre is the mean energy of the middle 80% of its filled states, over all its element's atoms, and its marks are the means around their 10% and 90% points. Its count includes its share of the bonds, so a formally empty shell has one too.", "What a shell has below the lowest energy that is counted, as in the 2s bands of N, O and F, is left out, so its count can be short.", "Energies are from the valence-band top, and states are counted down to −12 eV, or −17 for K 3p. A shell may have gaps between its marks, so its centre is a mean and needn't be a level. Weight in a distant band can pull a mark far out, and the centre too.", "The shares of the highest filled and the lowest empty state are means over any states that are degenerate with them. Those within 0.3 eV can differ, since a flatter band nearby can outweigh that state.", "The rest of the states lies in shells that aren't named, such as most elements' outer s, or in no orbital, as between the atoms. Most metals' empty p shells aren't projected on, so their neighbours' counts and shares take in part of that weight.", "These states are calculated without spin–orbit coupling, which would split Ir 5d, and could mix or swap the make-up of the band edges.", "The remaining notes are on the crystal's structure and ground state.", "The ground state's two gaps alone don't show whether spin–orbit coupling has inverted the bands.", "The magnetic orders were compared without spin–orbit coupling, which is strong on Ir, and can change which is lowest.", "r²SCAN can choose the wrong magnetic order, or give one to a crystal that really has none."], "caution": "The crystal's structure or ground state is in some doubt; see the notes after the results.", "structure": {"cell": {"a": 6.299, "c": 7.078}, "sites": [["K", "2a", 0, 0, 0], ["K", "4d", 0, 0.5, 0.25], ["Ir", "2b", 0, 0, 0.5], ["O", "8h", 0.2924, 0.2924, 0]], "relaxed_in": "r²SCAN", "starting_structure": "a calculated one from the Alexandria database"}, "values": {"filled_shells": {"K 3p": {"electrons_per_atom": 6.0, "centre_eV": -12.99, "lower_mark_eV": -13.2, "upper_mark_eV": -12.8}, "Ir 5d": {"electrons_per_atom": 6.4, "centre_eV": -4.28, "lower_mark_eV": -6.2, "upper_mark_eV": -0.7}, "O 2p": {"electrons_per_atom": 4.9, "centre_eV": -2.88, "lower_mark_eV": -5.8, "upper_mark_eV": -1.0}}, "shares_within_0.3_eV_of_the_valence_band_top_percent": {"O 2p": 57, "Ir 5d": 40, "the rest": 2}, "shares_within_0.3_eV_of_the_conduction_band_bottom_percent": {"O 2p": 48, "Ir 5d": 44, "the rest": 8}, "shares_of_the_highest_filled_state_percent": {"O 2p": 61, "Ir 5d": 38, "the rest": 1}, "shares_of_the_lowest_empty_state_percent": {"Ir 5d": 46, "O 2p": 42, "the rest": 12}, "other_spins_edge_below_the_valence_band_top_eV": 0.87, "other_spins_edge_above_the_conduction_band_bottom_eV": 0.44, "top_and_bottom_have_opposite_spins": false}, "ground_state": {"method": "r²SCAN", "program": "our DFT code", "energy_above_hull_meV_per_atom": 0, "magnetic_order": "ferromagnetic", "kind_of_order_is_decided_in_this_method": false}, "notes_on_the_results": {"notes": ["The highest energy at which K 3p holds most of the states is −12.72 eV, and the next band begins 6.10 eV above that.", "The remaining notes are on the crystal's structure and ground state.", "The magnetic order is undecided, since the lowest states are too close to rank with confidence.", "The gap depends on the order: in r²SCAN and on the same k-points, another state, with opposed spins and no net moment, has a gap that is 0.19 eV wider.", "Without a U, the gap in r²SCAN of a compound with moments on an open d shell can be several times too narrow."]}, "run_times": {"this_property": ["Our DFT code, r²SCAN single point with density of states (8 atoms, 7×7×7 k-mesh, 13×13×13 k-mesh for the density of states, spin-polarised): 21 s on 16 vCPUs (Intel Xeon)."]}}